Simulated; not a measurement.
{"formula": "Mg3HgO4", "space_group": "Pmn2_1", "property": "Pockels effect", "method": {"name": "r²SCAN perturbation theory for χ⁽²⁾, the Raman tensors, the Born charges and the vibrations at Γ, in a clamped cell at 0 K and at low optical frequency", "program": "The DFT code, with our own scripts for combining those by Veithen, Gonze and Ghosez's formula", "known_error": "In our tests on ten bulk crystals with gaps over 1.5 eV in r²SCAN, a main entry was typically 16% from the measured one and 0.6 to 1.3 times it, but three or four times off against films of AlN and GaN, and other entries were rougher."}, "notes": ["r is in Voigt's notation, with x, y and z along a, b and c. Symmetry gives the entries that aren't listed, and all change sign in the inverted crystal.", "Each largest value is over all polarisations of the light and directions of the field. The field's sense, which isn't given, is the one that makes r positive, and its parts' signs follow that.", "A field E changes the refractive index n by −n³rE/2.", "The tests that give the known error had no compound of Hg.", "The values leave out spin–orbit coupling.", "The remaining notes are on the crystal's structure and ground state.", "The gap in r²SCAN is typically 20 to 30% too narrow, by our tests."], "structure": {"cell": {"a": 6.709, "b": 5.802, "c": 5.372}, "sites": [["Mg", "2a", 0, 0.1748, 0], ["Mg", "4b", 0.2488, 0.6645, 0.9991], ["Hg", "2a", 0, 0.8349, 0.4976], ["O", "2a", 0, 0.2065, 0.3661], ["O", "2a", 0, 0.8409, 0.9268], ["O", "4b", 0.225, 0.3499, 0.8647]], "relaxed_in": "r²SCAN", "starting_structure": "a calculated one from the Alexandria database"}, "values": {"largest_r_pm_per_V": 4.93, "largest_n3r_pm_per_V": 38.7, "largest_n3r_over_the_permittivity_along_the_field_pm_per_V": 4.03, "of_the_largest_r": {"light_polarised": "along c", "field": "along c", "electrons_part_pm_per_V": 2.13, "ions_part_pm_per_V": 2.8, "clamped_permittivity_along_the_field": 9.61, "vibrations_that_give_most": [{"frequency_cm-1": 360, "part_pm_per_V": 2.07, "kinetic_energy": "82% on O and 17% on Mg"}, {"frequency_cm-1": 114, "part_pm_per_V": 0.83, "kinetic_energy": "40% on Hg, 34% on Mg and 27% on O"}, {"frequency_cm-1": 453, "part_pm_per_V": -0.68, "kinetic_energy": "89% on O and 11% on Mg"}]}, "r_pm_per_V": {"r33": 4.93, "r13": -1.45, "r23": -1.41, "r42": -1.32, "r51": -1.12}, "electrons_parts_pm_per_V": {"r33": 2.13, "r13": -0.52, "r23": -0.56, "r42": -0.52, "r51": -0.5}, "ions_parts_pm_per_V": {"r33": 2.8, "r13": -0.93, "r23": -0.85, "r42": -0.81, "r51": -0.62}, "refractive_indices_for_light_polarised": {"along a": 1.949, "along b": 1.916, "along c": 1.987}}, "ground_state": {"method": "r²SCAN", "program": "dft", "energy_above_hull_meV_per_atom": 128, "magnetic_order": "none"}, "notes_on_the_results": {"notes": ["The electrons' response keeps r²SCAN's own gap, which is about 1.7 eV on its k-mesh, though a mesh can miss the band edges. The cell is clamped, as above its acoustic resonances, so the part that a piezoelectric strain adds is left out.", "The product n³r is largest for about the same light and field as r.", "The ratio of n³r to the clamped permittivity along the field is largest for about the same light and field as r."]}, "run_times": {"this_property": ["r²SCAN DFPT Raman tensors and χ⁽²⁾ with their ground state (16 atoms, 80 k-points, 294-point k-mesh for the density and further k-points of its own for the field's response): 7.5 min on 16 vCPUs (Intel Xeon).", "r²SCAN DFPT Γ-point phonons, permittivity and Born charges with their ground state (16 atoms, 72 k-points, further k-points of its own for the field's response): 7 s on one H100 GPU.", "Together these used 2.0 vCPU-hours and 7 s of an H100."]}}